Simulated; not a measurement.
{"step": "MoO2Br2* + B* → MoO2Br* + BBr*", "face": "Mo(110)", "about": "Part of a network of reactions for the thermal atomic layer deposition of Mo on itself. The slab was cut from the crystal at rev-vdW-DF2's lattice (a = 3.149 Å), and is 6.7 Å thick, with its lowest 50% of atoms held. In rev-vdW-DF2's tests of this slab with Cl, CO and an adatom, a finer k-mesh than the energies' moved an energy of adsorption by up to 0.03 eV (1.5%), a wider cell (where the site was the same) by 0.02 eV (0.8%), and more held layers by 0.02 eV (0.9%), where the percentages are of those energies' mean size. ", "method": "Plane-wave PAW DFT in our DFT code. rev-vdW-DF2 made the structures and vibrations, from starts that learned potentials proposed, and r²SCAN+rVV10, optB88-vdW and RPBE are single points on those structures. optB88-vdW is close kin to rev-vdW-DF2, so their agreement shows little, and RPBE has no dispersion, so it binds large fragments too weakly. A star marks what is adsorbed. Each fragment is alone in its cell on a clean face, where a film that grows is crowded and rough. Energies are electronic, with no zero-point energy unless they say so. The slab is Mo64, with its lowest 32 atoms held, in a cell of 1.12 nm² by 22.5 Å, with a dipole correction. Its k-mesh is 2×2 shifted for structures and 3×3 for energies, which are extrapolated from a Gaussian smearing of 0.2 eV. Each energy had a search for lower electronic states. rev-vdW-DF2's also tested for a magnet, and the other methods have spin only where it found one. Wavenumbers are with the slab held still, so by the reduced mass the stretch of a bond to one of its atoms is too low, by up to about half where that atom is much the lighter. Reactants and products are each at their lowest found, and apart, from runs that aren't among those timed here. For a metal complex that any cycle doses, a whole silane, H2, O2, O3 and N2O, that is only among the forms in which it lands from the gas. Atoms count as bonded within 1.22 times the sum of their covalent radii plus 0.1 Å, and hollows of different stacking aren't told apart.", "search": "The learned potential PET-MAD began 18 scans and 40 guesses with the bonds half made, and refined the lowest, which it also tried at 24 other places. Another learned potential climbed from 32 copies of the lowest tops. DFT tried 4 of the lowest paths, and a lower one may exist. Moves between sites and conformers are taken to be faster than the step. One calculator jumped between all these structures, which is the likely cause of any warning on its trajectory's energy.", "known_errors": ["Against 15 barriers of small molecules on Ru, Rh, Ir and NiAl, derived from measurements (three are those of functionals that match molecular beams, one of them RPBE), the mean absolute error was 0.41 eV (46% of the mean size) in rev-vdW-DF2, 0.50 (55%) in r²SCAN+rVV10, 0.35 (39%) in optB88-vdW and 0.16 (18%) in RPBE. On average rev-vdW-DF2 put the 7 from the gas 0.56 eV (77%) too low, the 5 splittings on the surface 0.29 eV (31%) too low and the 3 recombinations 0.28 eV (22%) too high. In rev-vdW-DF2, 29 differences between them of over 0.2 eV (0.87 on average) were 58% off, and 86% had the right sign. So rev-vdW-DF2 missed our pass mark (0.2 eV and 25%, with differences under 50% off and 85% right in sign). RPBE met it. Trends between faces are barely tested. No measured case had a halogen, a precursor or a large ligand, or was on Mo or a silicide.", "In all 26 whole reactions that were checked against tabulated enthalpies (of metal halides, carbonyls and RuO₄), all four methods put the way from the gaseous precursor to the film too far uphill, by a mean 1.6 to 1.9 eV a molecule (47% to 57% of the mean size). Their spread doesn't show this error, and how it's shared among the steps is unknown.", "A random 162 steps were searched again on PET-MAD alone, about three times as hard and from another seed. In rev-vdW-DF2 its top was over 0.1 eV lower (about 14% of a typical barrier) in 24, and that much higher in 11. Only 10 of the lower ones were converged saddles that lead to the products, and those were at most 0.5 eV lower.", "As a test of the program alone, VASP made r²SCAN+rVV10 single points on the same structures for 1099 steps of smaller fragments without spin. Its barriers differed from our DFT code's by a mean 0.004 eV (0.6% of their mean size), and by at most 0.03."], "outcome": "The top is a saddle that was converged on DFT's forces, with a negative curvature along its mode. DFT relaxations from its two sides gave the structures before and after it. Those could stop at 0.05 eV/Å, so either may be a shelf and no true minimum.", "top_above_the_reactants_eV": {"rev-vdW-DF2": 1.04, "r²SCAN+rVV10": 1.1, "optB88-vdW": 1.03, "RPBE": 1.04, "range": "0.07 eV, 7% of their mean size (0.07 eV without RPBE)"}, "reaction_energy_eV": {"rev-vdW-DF2": 0.69, "r²SCAN+rVV10": 0.77, "optB88-vdW": 0.65, "RPBE": 0.43, "range": "0.34 eV, 54% of their mean size (0.12 eV without RPBE)", "signs": "agree"}, "rates": {"about": "By transition-state theory, at kT/h over the highest in free energy of the top and the two sides, with no tunnelling, diffusion or count of equivalent paths. Where two fragments meet, a constant is per site, and is to be multiplied by both coverages. The adsorbate's atoms vibrate harmonically on a rigid slab, with imaginary modes and those under 50 cm⁻¹ raised to that, which understates the entropy of what is loosely bound.", "°C": [200, 300, 400], "forward": {"rev-vdW-DF2_zero_point_change_to_the_top_eV": -0.02, "rev-vdW-DF2_prefactor_over_the_top_at_300_°C_per_s": "4.3e+12", "log10_rate_constant_per_s": {"rev-vdW-DF2": [1.8, 3.7, 5.1], "r²SCAN+rVV10": [1.1, 3.1, 4.6], "optB88-vdW": [1.8, 3.7, 5.1], "RPBE": [1.7, 3.6, 5.0], "range": [0.7, 0.6, 0.5], "range_without_RPBE": [0.7, 0.6, 0.5]}}, "backward": {"rev-vdW-DF2_zero_point_change_to_the_top_eV": -0.01, "rev-vdW-DF2_prefactor_over_the_top_at_300_°C_per_s": "1.3e+12", "log10_rate_constant_per_s": {"rev-vdW-DF2": [8.5, 9.1, 9.6], "r²SCAN+rVV10": [8.7, 9.3, 9.7], "optB88-vdW": [8.0, 8.7, 9.2], "RPBE": [5.6, 6.8, 7.6], "range": [3.1, 2.5, 2.1], "range_without_RPBE": [0.7, 0.6, 0.5]}}}, "in_rev-vdW-DF2": {"apart": {"MoO2Br2*": "Mo to 4 Mo; Br to 3 Mo; Br to 2 Mo; O to 2 Mo; O to 3 Mo", "B*": "B to 4 Mo", "MoO2Br*": "Mo to 4 Mo; Br to 1 Mo; O to 3 Mo (×2)", "BBr*": "B to 4 Mo; Br to 1 Mo"}, "along_the_path": {"before": {"eV_against_the_top_on_the_structures_mesh": -0.69, "parting_Mo1–Br3_Å": 2.66, "forming_Br3–B6_Å": 3.57, "bonded": "Mo to 4 Mo; Br to 3 Mo; Br to 2 Mo; O to 3 Mo (×2); B to 4 Mo"}, "top": {"eV_against_the_top_on_the_structures_mesh": 0.0, "parting_Mo1–Br3_Å": 3.27, "forming_Br3–B6_Å": 2.55, "bonded": "Mo to 4 Mo; Br to 1 Mo; Br to 3 Mo; O to 3 Mo (×2); B to 4 Mo"}, "after": {"eV_against_the_top_on_the_structures_mesh": -0.3, "parting_Mo1–Br3_Å": 4.74, "forming_Br3–B6_Å": 2.02, "bonded": "Mo to 4 Mo; Br to 1 Mo (×2); O to 3 Mo (×2); B to 4 Mo"}}, "at_the_top": {"bonds_to_the_slab_Å": {"Mo1–Mo(s)": [2.46, 2.5, 2.88, 2.98], "Br2–Mo(s)": [2.7], "Br3–Mo(s)": [2.75, 2.88, 2.98], "O4–Mo(s)": [2.13, 2.14, 2.24], "O5–Mo(s)": [2.11, 2.15, 2.2], "B6–Mo(s)": [2.05, 2.14, 2.29, 2.53]}, "own_bonds_Å": {"Mo1–Br2": 2.52, "Mo1–O4": 2.1, "Mo1–O5": 2.15}, "bader_charge_e": -2.87, "bader_charges_e": {"Mo1": 0.86, "Br2": -0.49, "Br3": -0.42, "O4": -1.11, "O5": -1.11, "B6": -0.59}, "work_function_eV": {"clean": 4.84, "with_it": 4.62}, "d_band_centre_of_the_bonded_atoms_when_clean_eV": -0.21, "largest_move_of_a_slab_atom_Å": 0.26, "wavenumbers_cm-1": "61i 52 65 75 104 120 128 196 229 288 291 325 327 368 429 441 461 579", "structure_Å": "Mo1 0.00 0.00 1.91; Br2 1.73 -1.59 2.83; Br3 2.51 2.04 2.39; O4 -2.02 -0.35 1.44; O5 -0.44 2.04 1.40; B6 4.70 2.56 1.21; Mo(s) -0.85 -1.39 0.01; Mo(s) -1.98 1.34 0.14; Mo(s) 1.83 -1.35 0.14; Mo(s) 0.95 1.21 -0.01; Mo(s) 2.77 3.76 0.10; Mo(s) 3.62 1.12 0.05; Mo(s) -3.59 -1.24 0.10; Mo(s) -0.05 3.78 0.11; Mo(s) 5.53 3.98 -0.03; Mo(s) 6.30 1.34 0.10"}}, "run_times": ["a search for a fragment's poses with the learned potential PET-MAD (69 atoms): 492 s on 16 vCPUs (AMD EPYC).", "a search for a step's saddles with the learned potential PET-MAD (70 atoms): 888 s on 16 vCPUs (AMD EPYC).", "rev-vdW-DF2 search for a saddle and its ends in our DFT code, with the learned potential PET-MAD choosing the steps, 2 runs (70 atoms): 1,144 to 3,674 s each on 16 vCPUs (AMD EPYC, Intel Xeon).", "rev-vdW-DF2 relaxation of a slab in our DFT code (64 atoms): 29 s on 16 vCPUs (AMD EPYC).", "rev-vdW-DF2 single point on a slab in our DFT code, with a search for lower electronic states, 3 runs (64 to 70 atoms): 19 to 501 s each on 16 vCPUs (AMD EPYC).", "r²SCAN+rVV10 single point on a slab in our DFT code, with a search for lower electronic states, 2 runs (64 to 70 atoms): 123 to 220 s each on 16 vCPUs (AMD EPYC, Intel Xeon).", "optB88-vdW single point on a slab in our DFT code, with a search for lower electronic states, 2 runs (64 to 70 atoms): 37 to 107 s each on 16 vCPUs (AMD EPYC).", "RPBE single point on a slab in our DFT code, with a search for lower electronic states, 2 runs (64 to 70 atoms): 32 to 41 s each on 16 vCPUs (AMD EPYC).", "searches for saddles and their ends with a learned potential, and not DFT (70 atoms): 6 s on one shared H100.", "rev-vdW-DF2 force constants of an adsorbate by finite differences in our DFT code (70 atoms): 663 s on 16 vCPUs (Intel Xeon)."]}